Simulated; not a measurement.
{"material": "HfO2 with Ca on 3.12% of the cation sites, compensating vacancies on 1.56% of the O sites and uncompensated vacancies on 1.56% of the O sites, stress-free", "series": ["HfO2 with 1 Ca on cation sites, 1 anion vacancy and n uncompensated anion vacancies, in a cell of 32 formula units, stress-free: the number n changes", "Fluorite oxides with 1 Ca on cation sites, 1 anion vacancy and 1 uncompensated anion vacancy, in a cell of 32 formula units, stress-free: the host changes", "HfO2 with 1 X on cation sites, 1 anion vacancy and 1 uncompensated anion vacancy, in a cell of 32 formula units, stress-free: the element X changes"], "method": "Plane-wave PAW DFT in our DFT code, with static nuclei, in a neutral periodic cell of 32 formula units, Hf31CaO62. Structures were searched with the learned potential PET-MAD, which also proposed the steps, and relaxed on r²SCAN+rVV10's forces at the k-point (¼, ¼, ¼). Values in r²SCAN, PBEsol and LDA are each relaxed again in that functional, on its own lattice, and HSE06's are single points on the r²SCAN+rVV10 structures. Energies, gaps and charges are taken on four k-points that include Γ, after a search for lower electronic states, which also tries spin in the main method, and in the others if the gap is narrow. A gap is between the last filled and the first empty level there, a defect's included. The smooth cutoff is centred at 570 eV, or 510 eV in HSE06. The cell's edges are free and its angles held. The polar phase's long axis is a, its polar and spacer layers alternate along b, and its polar axis is c. Space groups are those of the pure oxides. The starting state was tested for a plateau by relaxing its atoms further, towards 0.001 eV/Å, and then its cell if they moved, and any fall of over 0.5 meV per formula unit was kept. The reversed states and any minimum on a route weren't tested so. The cations are in one fixed quasi-random arrangement. Coordinations are Hoppe's effective ones, with their weighted bond lengths. The dopants' and vacancies' sites aren't searched again in the reversed state, so it can differ in energy. Uniform reversal is a climbing elastic band on which the rows of anions along c are held in step, as is the ions' net shift along a and b. The atoms are otherwise free. A barrier is its top over the starting state. That top wasn't tested for a second unstable direction, so a lower way may lie beside it. The polarisation is half the charge that a reversal moves along c, by Berry phases. Those phases, and the images' and the reversed state's energies, are at (¼, ¼, ¼). The steepest slope is the field along c at which the band's own path would run downhill throughout. Nothing is relaxed in a field, so it only estimates the intrinsic coercive field. Real films switch by nuclei and moving walls, at lower fields. The free path holds no atoms, and its barrier depends on the cell's size. It was searched with PET-MAD, on which its way between the saddles rests. The other methods have only the saddle that is highest in the main one. PET-MAD would relax an uncompensated vacancy as a charged one, so it searched with those filled, and DFT refined the summits with them empty. So a path that begins at such a vacancy wasn't looked for.", "known_errors": ["The checks against measurements give mean differences, for r²SCAN+rVV10 unless another method is named. Our marks were set beforehand. A value's is in brackets, and changes between compositions or stresses have to be within 50% of their size, with 80% going the right way.", "The polarisation by the tetragonal route, against spontaneous ones inferred from Y-doped HfO2 films: 12% off on 3 values (mark 20%). This met our marks.", "That polarisation, against √3 times the remanent one of (111) HfO2 films with Ce, Y or Zr: 2.1 times as large on 5 values (mark 20%); the changes are 46% off; 2 of 2 go the right way. This missed our marks. A remanent value counts only the part of a film that is polar and switches.", "The steepest slope of a uniform reversal's energy against its polarisation, on the route where it's least, against the coercive fields along c of (111) HfO2 films with Ce, Y or Zr: 7.7 times as large on 5 values (mark 50%). This missed our marks. Films switch by nuclei and moving walls.", "Barriers have no measured values. Other dopants weren't checked, nor the effects of vacancies or strain.", "VASP's r²SCAN+rVV10 differs by 4% on 22 barriers (of 74 meV per formula unit on average).", "In undoped crystals, on 24 barriers (of 106 meV per formula unit on average), the differences from the RPA are 5% for r²SCAN+rVV10, 7% for r²SCAN, 5% for PBEsol, 9% for LDA and 12% for HSE06.", "The free path is searched twice, the second time harder, and the lower sound one is kept. ", "Our DFT code warns that the Berry phases' mesh is coarse, but 2×2×4 k-points changed 15 polarisations by 0.3% at most.", "Another quasi-random arrangement of the dopants changed 48 uniform barriers by 11% on average, and 37 meV per formula unit at most."], "starting_state": {"r²SCAN+rVV10": {"a_b_c_A": [5.231, 5.017, 5.056], "volume_per_cation_site_A3": 33.18, "by_element": {"Ca": {"coordination": 5.9, "bond_A": 2.289, "bader_charge_e": 1.58}, "Hf": {"coordination": 6.6, "bond_A": 2.127, "bader_charge_e": 2.69}, "O": {"coordination": 3.4, "bond_A": 2.129, "bader_charge_e": -1.37}}, "mean_anion_shifts_from_fluorite_A": {"tetragonal_along_a": 0.348, "polar_along_c": 0.279, "antipolar_along_c": 0.283}}, "gap_eV": {"r²SCAN+rVV10": 1.85, "HSE06": 2.52}}, "uniform_reversal": {"by the tetragonal structure": {"motion": "The threefold oxygens go back through their fluorite sites, and the same layers end polar.", "barrier_meV_per_formula_unit": {"r²SCAN+rVV10": 73.2, "r²SCAN": 72.6, "PBEsol": 68.5, "LDA": 67.1, "HSE06": 67.3}, "polarisation_uC_per_cm2": {"r²SCAN+rVV10": 49.6, "r²SCAN": 47.8, "PBEsol": 50.0, "LDA": 52.3}, "steepest_slope_as_a_field_there_and_back_MV_per_cm": {"r²SCAN+rVV10": [15.3, 13.2], "r²SCAN": [15.5, 12.5], "PBEsol": [14.7, 12.5], "LDA": [14.2, 12.7]}, "reversed_state's_energy_meV_per_formula_unit": {"r²SCAN+rVV10": 26.2, "r²SCAN": 24.9, "PBEsol": 23.5, "LDA": 24.8}, "r²SCAN+rVV10": {"band": "It began as a straight one by the undistorted tetragonal structure, since a band by way of the relaxed tetragonal minimum was higher.", "anions'_mean_travel_against_the_cations_A": 0.545, "effective_charge_of_an_anion_over_that_travel_e": -1.94, "images": {"charge_switched_uC_per_cm2": [0.0, 5.7, 11.7, 18.2, 25.8, 35.0, 47.0, 59.0, 69.5, 78.6, 86.4, 93.0, 99.1], "energy_meV_per_formula_unit": [0.0, 6.5, 23.2, 43.4, 59.8, 65.6, 64.0, 68.8, 73.1, 67.1, 50.8, 33.4, 26.2], "largest_force_left_eV_per_A": 0.07}}, "top": {"r²SCAN+rVV10": {"a_b_c_A": [5.191, 5.057, 5.06], "volume_per_cation_site_A3": 33.2, "by_element": {"Ca": {"coordination": 6.6, "bond_A": 2.302, "bader_charge_e": 1.58}, "Hf": {"coordination": 6.3, "bond_A": 2.125, "bader_charge_e": 2.69}, "O": {"coordination": 3.3, "bond_A": 2.129, "bader_charge_e": -1.37}}, "mean_anion_shifts_from_fluorite_A": {"tetragonal_along_a": 0.28, "polar_along_c": -0.094, "antipolar_along_c": -0.069}}, "gap_eV": {"r²SCAN+rVV10": 1.89, "HSE06": 2.6}}}, "with the layers changing roles": {"motion": "The spacer layers turn polar as the polar ones turn into spacers. Halfway is the Pbcn structure, or the tetragonal one where the antipolar shift vanishes.", "barrier_meV_per_formula_unit": {"r²SCAN+rVV10": 71.8, "r²SCAN": 71.4, "PBEsol": 68.5, "LDA": 66.4, "HSE06": 66.6}, "polarisation_uC_per_cm2": {"r²SCAN+rVV10": 51.1, "r²SCAN": 48.8, "PBEsol": 53.7, "LDA": 56.0}, "steepest_slope_as_a_field_there_and_back_MV_per_cm": {"r²SCAN+rVV10": [15.4, 11.8], "r²SCAN": [15.2, 11.6], "PBEsol": [14.7, 10.5], "LDA": [14.4, 10.5]}, "reversed_state's_energy_meV_per_formula_unit": {"r²SCAN+rVV10": 22.5, "r²SCAN": 22.2, "PBEsol": 19.2, "LDA": 19.5}, "antipolar_shift_near_halfway_A": {"r²SCAN+rVV10": 0.03, "r²SCAN": 0.03, "PBEsol": 0.02, "LDA": 0.02}, "r²SCAN+rVV10": {"anions'_mean_travel_against_the_cations_A": 0.549, "effective_charge_of_an_anion_over_that_travel_e": -1.99, "images": {"charge_switched_uC_per_cm2": [0.0, 0.4, 2.5, 5.9, 10.3, 16.2, 23.2, 30.1, 36.1, 42.5, 46.3, 52.1, 59.9, 68.1, 72.9, 78.7, 84.7, 89.9, 96.0, 102.1], "energy_meV_per_formula_unit": [0.0, 0.1, 1.4, 7.0, 18.7, 37.5, 55.6, 64.3, 65.8, 64.8, 64.4, 65.2, 69.0, 71.8, 70.5, 64.2, 52.3, 39.7, 27.3, 22.5], "largest_force_left_eV_per_A": 0.08}}, "top": {"r²SCAN+rVV10": {"a_b_c_A": [5.189, 5.056, 5.058], "volume_per_cation_site_A3": 33.18, "by_element": {"Ca": {"coordination": 6.5, "bond_A": 2.313, "bader_charge_e": 1.58}, "Hf": {"coordination": 6.3, "bond_A": 2.127, "bader_charge_e": 2.69}, "O": {"coordination": 3.3, "bond_A": 2.131, "bader_charge_e": -1.37}}, "mean_anion_shifts_from_fluorite_A": {"tetragonal_along_a": 0.278, "polar_along_c": -0.085, "antipolar_along_c": 0.084}}, "gap_eV": {"r²SCAN+rVV10": 1.84, "HSE06": 2.51}}}, "across the cation planes": {"motion": "The threefold oxygens go on through a plane of cations, by the Pbcm structure. That moves charge the opposite way to the other two routes.", "barrier_meV_per_formula_unit": {"r²SCAN+rVV10": 163.0, "r²SCAN": 176.6, "PBEsol": 161.9, "LDA": 156.6, "HSE06": 194.2}, "polarisation_uC_per_cm2": {"r²SCAN+rVV10": 66.5, "r²SCAN": 67.7, "PBEsol": 66.2, "LDA": 66.0}, "steepest_slope_as_a_field_there_and_back_MV_per_cm": {"r²SCAN+rVV10": [17.6, 17.7], "r²SCAN": [19.1, 19.3], "PBEsol": [18.6, 19.1], "LDA": [18.5, 18.8]}, "reversed_state's_energy_meV_per_formula_unit": {"r²SCAN+rVV10": 9.0, "r²SCAN": 8.8, "PBEsol": 8.3, "LDA": 8.8}, "r²SCAN+rVV10": {"anions'_mean_travel_against_the_cations_A": 0.702, "effective_charge_of_an_anion_over_that_travel_e": -2.02, "images": {"charge_switched_uC_per_cm2": [0.0, 7.7, 18.5, 32.7, 49.6, 68.0, 86.7, 102.8, 116.1, 126.0, 133.1], "energy_meV_per_formula_unit": [0.0, 10.2, 43.6, 95.0, 143.6, 162.8, 142.3, 94.0, 45.6, 16.8, 9.0], "largest_force_left_eV_per_A": 0.07}}, "top": {"r²SCAN+rVV10": {"a_b_c_A": [5.263, 4.976, 4.938], "volume_per_cation_site_A3": 32.33, "by_element": {"Ca": {"coordination": 5.6, "bond_A": 2.286, "bader_charge_e": 1.57}, "Hf": {"coordination": 6.0, "bond_A": 2.113, "bader_charge_e": 2.67}, "O": {"coordination": 3.1, "bond_A": 2.104, "bader_charge_e": -1.36}}, "mean_anion_shifts_from_fluorite_A": {"tetragonal_along_a": 0.37, "polar_along_c": 0.625, "antipolar_along_c": 0.626}}, "gap_eV": {"r²SCAN+rVV10": 1.55, "HSE06": 2.14}}}}, "easiest_uniform_route": {"r²SCAN+rVV10": "with the layers changing roles or by the tetragonal structure (within 2 meV)", "r²SCAN": "with the layers changing roles or by the tetragonal structure (within 2 meV)", "PBEsol": "by the tetragonal structure or with the layers changing roles (within 2 meV)", "HSE06": "with the layers changing roles or by the tetragonal structure (within 2 meV)"}, "lowest_free_path_found": {"search": "PET-MAD relaxed 14 paths, towards 3 reversed states. The one that was kept, by its r²SCAN+rVV10 top, began as the route across the cation planes, taken by single rows of oxygen. It has 8 high summits in PET-MAD, of which r²SCAN+rVV10 refined 2.", "barrier_meV_per_formula_unit": {"r²SCAN+rVV10": 55.8, "r²SCAN": 59.9, "PBEsol": 54.3, "LDA": 53.9, "HSE06": 65.6}, "PET-MAD": {"deepest_well_on_the_way_under_both_polar_states_meV_per_formula_unit": 11}, "r²SCAN+rVV10": {"barrier_eV_per_cell": 1.79, "barrier_over_the_lowest_uniform_one": 0.78, "rows_of_oxygen_at_the_top": {"under a fifth of the way": 5, "on their way": 3, "over four fifths of the way": 0}}, "top": {"r²SCAN+rVV10": {"a_b_c_A": [5.224, 4.99, 5.052], "volume_per_cation_site_A3": 32.93, "by_element": {"Ca": {"coordination": 5.8, "bond_A": 2.288, "bader_charge_e": 1.58}, "Hf": {"coordination": 6.5, "bond_A": 2.125, "bader_charge_e": 2.68}, "O": {"coordination": 3.3, "bond_A": 2.124, "bader_charge_e": -1.37}}, "mean_anion_shifts_from_fluorite_A": {"tetragonal_along_a": 0.352, "polar_along_c": 0.442, "antipolar_along_c": 0.45}}, "gap_eV": {"r²SCAN+rVV10": 1.85, "HSE06": 2.51}}}, "changes": {"from": "HfO2 with Ca on 3.12% of the cation sites and compensating vacancies on 1.56% of the O sites, stress-free", "the barrier to uniform reversal by the tetragonal structure, in meV per formula unit": {"r²SCAN+rVV10": 7.6, "r²SCAN": 2.7, "PBEsol": 7.4, "LDA": 8.1, "HSE06": 7.2, "methods_agree_on_the_sign": "yes"}, "the barrier to uniform reversal with the layers changing roles, in meV per formula unit": "Not compared, as the two cases' bands pass by different structures halfway.", "the barrier to uniform reversal across the cation planes, in meV per formula unit": {"r²SCAN+rVV10": -2.7, "r²SCAN": -1.4, "PBEsol": -5.5, "LDA": -8.0, "HSE06": -0.9, "methods_agree_on_the_sign": "too close to tell"}, "the barrier on the lowest free path found, in meV per formula unit": {"r²SCAN+rVV10": -0.4, "r²SCAN": -0.4, "PBEsol": -0.7, "LDA": -0.9, "HSE06": 0.1, "methods_agree_on_the_sign": "too close to tell"}, "the polarisation that reverses by the tetragonal structure, in μC/cm²": {"r²SCAN+rVV10": 0.2, "r²SCAN": 0.0, "PBEsol": 0.1, "LDA": 0.2, "methods_agree_on_the_sign": "too close to tell"}, "the polarisation that reverses across the cation planes, in μC/cm²": {"r²SCAN+rVV10": 0.1, "r²SCAN": 0.1, "PBEsol": -0.1, "LDA": -0.1, "methods_agree_on_the_sign": "too close to tell"}}, "r²SCAN+rVV10_structure_at_the_top_with_the_layers_changing_roles": {"cell_A": [[10.378, 0.0, 0.0], [0.0, 10.112, 0.0], [0.0, 0.0, 10.116]], "fractional_positions": {"Ca": "0.0032 0.9944 0.0225", "Hf": "0.0110 0.0010 0.5267; 0.9885 0.2441 0.2689; 0.9964 0.2534 0.7790; 0.0061 0.4933 0.0326; 0.0078 0.4899 0.5198; 0.9881 0.7546 0.2754; 0.0140 0.7314 0.7582; 0.2385 0.9950 0.2741; 0.2410 0.9955 0.7792; 0.2559 0.2443 0.0254; 0.2587 0.2540 0.5246; 0.2425 0.4968 0.2755; 0.2451 0.4932 0.7823; 0.2573 0.7546 0.0297; 0.2596 0.7590 0.5271; 0.5052 0.0025 0.0201; 0.5017 0.0038 0.5200; 0.4937 0.2534 0.2733; 0.4986 0.2584 0.7706; 0.5015 0.4994 0.0228; 0.5043 0.4995 0.5219; 0.4946 0.7557 0.2760; 0.5005 0.7544 0.7698; 0.7458 0.0012 0.2681; 0.7396 0.0130 0.7640; 0.7537 0.2487 0.0231; 0.7599 0.2610 0.5217; 0.7409 0.5052 0.2676; 0.7503 0.5074 0.7758; 0.7413 0.7395 0.0346; 0.7609 0.7621 0.5301", "O": "0.1557 0.1183 0.1384; 0.0886 0.1137 0.3808; 0.1672 0.1068 0.6227; 0.1052 0.1179 0.8703; 0.1001 0.3649 0.1496; 0.1490 0.3707 0.3994; 0.1064 0.3658 0.6469; 0.1483 0.3634 0.8992; 0.1614 0.6051 0.1242; 0.0852 0.6122 0.3779; 0.1569 0.6208 0.6400; 0.0912 0.5991 0.8805; 0.1140 0.8536 0.1569; 0.1450 0.8704 0.4029; 0.1099 0.8686 0.6456; 0.1414 0.8552 0.8916; 0.4090 0.1409 0.1291; 0.3414 0.1361 0.3807; 0.4128 0.1470 0.6280; 0.3520 0.1284 0.8845; 0.3503 0.3832 0.1468; 0.3974 0.3822 0.3983; 0.3554 0.3889 0.6467; 0.3978 0.3795 0.8965; 0.4137 0.6411 0.1323; 0.3366 0.6380 0.3829; 0.4121 0.6438 0.6292; 0.3463 0.6323 0.8838; 0.3559 0.8896 0.1447; 0.3943 0.8830 0.3986; 0.3590 0.8882 0.6476; 0.4015 0.8774 0.8966; 0.6499 0.1173 0.1327; 0.5902 0.1117 0.3768; 0.6536 0.1303 0.6312; 0.5996 0.1285 0.8850; 0.6004 0.3789 0.1495; 0.6474 0.3689 0.3972; 0.6071 0.3838 0.6508; 0.6503 0.3814 0.8984; 0.5848 0.6068 0.3704; 0.6571 0.6300 0.6398; 0.6001 0.6309 0.8978; 0.6004 0.8649 0.1413; 0.6477 0.8665 0.3955; 0.6077 0.8824 0.6466; 0.6666 0.8839 0.8990; 0.8890 0.1342 0.1413; 0.8381 0.1342 0.3862; 0.9095 0.1384 0.6324; 0.8492 0.1315 0.8820; 0.8493 0.3797 0.1466; 0.8990 0.3778 0.3986; 0.8551 0.3861 0.6502; 0.8975 0.3871 0.8974; 0.8961 0.6260 0.1398; 0.8319 0.6396 0.3866; 0.9075 0.6307 0.6273; 0.8497 0.6641 0.8794; 0.8487 0.8703 0.1451; 0.8968 0.8838 0.4030; 0.8637 0.8803 0.6705"}}, "run_times": ["tighter r²SCAN+rVV10 relaxations of the phases in our DFT code, 5 runs (94 atoms): 67 to 127 s each on 8 vCPUs (AMD EPYC, Intel Xeon).", "one route's r²SCAN+rVV10 relaxations and elastic bands in our DFT code, with starts and steps from PET-MAD, 4 runs (94 atoms): 1,729 to 5,238 s each on 8 vCPUs (Intel Xeon).", "a search for paths with PET-MAD, and its r²SCAN+rVV10 saddles in our DFT code, 2 runs (94 atoms): 1,805 to 3,889 s each on 16 vCPUs (Intel Xeon).", "r²SCAN+rVV10 single points in our DFT code, with a search for lower electronic states and Bader charges (94 atoms): 5,897 s on 8 vCPUs (Intel Xeon).", "the phases, bands and saddle relaxed again in r²SCAN, in our DFT code, with steps from PET-MAD (94 atoms): 3,438 s on 8 vCPUs (AMD EPYC).", "tighter r²SCAN relaxations of the phases in our DFT code (94 atoms): 304 s on 8 vCPUs (AMD EPYC).", "r²SCAN single points in our DFT code, with a search for lower electronic states (94 atoms): 778 s on 8 vCPUs (AMD EPYC).", "the phases, bands and saddle relaxed again in PBEsol, in our DFT code, with steps from PET-MAD (94 atoms): 4,210 s on 8 vCPUs (Intel Xeon).", "tighter PBEsol relaxations of the phases in our DFT code (94 atoms): 365 s on 8 vCPUs (Intel Xeon).", "PBEsol single points in our DFT code, with a search for lower electronic states (94 atoms): 192 s on 8 vCPUs (AMD EPYC).", "the phases, bands and saddle relaxed again in LDA, in our DFT code, with steps from PET-MAD (94 atoms): 5,409 s on 8 vCPUs (Intel Xeon).", "tighter LDA relaxations of the phases in our DFT code (94 atoms): 178 s on 8 vCPUs (AMD EPYC).", "LDA single points in our DFT code, with a search for lower electronic states (94 atoms): 291 s on 8 vCPUs (Intel Xeon).", "HSE06 single points in our DFT code, with a search for lower electronic states (94 atoms): 104 s on one H100.", "r²SCAN+rVV10 single points in our DFT code, with a search for lower electronic states and Berry phases (94 atoms): 3,802 s on 8 vCPUs (Intel Xeon).", "r²SCAN single points in our DFT code, with a search for lower electronic states and Berry phases (94 atoms): 3,825 s on 8 vCPUs (Intel Xeon).", "PBEsol single points in our DFT code, with a search for lower electronic states and Berry phases (94 atoms): 612 s on 8 vCPUs (AMD EPYC).", "LDA single points in our DFT code, with a search for lower electronic states and Berry phases (94 atoms): 644 s on 8 vCPUs (AMD EPYC)."]}